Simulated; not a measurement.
{"formula": "Na2Y2SnS6", "space_group": "C2/m", "property": "Bader charges", "method": {"name": "r²SCAN, with Bader's analysis of the density", "program": "our DFT code", "known_error": "In our tests on over 100 crystals, our DFT code's and VASP's mean charges of an element differed by 0.01 e in the median, and by about 0.3 e at most, in perchlorates, where our DFT code's match a calculation with all the electrons."}, "notes": ["A Bader charge is not an oxidation state: in a salt it's usually smaller, and in an alloy it also counts how the atoms share the space.", "Our own script averages the atoms' charges, and gives any maximum of the density on a bond between two like atoms of a non-metal or metalloid to those atoms.", "The values leave out spin–orbit coupling.", "The remaining notes are on the crystal's structure and ground state.", "The gap in r²SCAN is typically 20 to 30% too narrow, by our tests."], "structure": {"cell": {"a": 6.766, "b": 11.671, "c": 7.067, "beta": 107.92}, "sites": [["Na", "4g", 0, 0.167, 0], ["Y", "4h", 0, 0.3329, 0.5], ["Sn", "2c", 0, 0, 0.5], ["S", "4i", 0.238, 0, 0.2824], ["S", "8j", 0.2301, 0.1603, 0.7211]], "relaxed_in": "r²SCAN", "starting_structure": "a calculated one from the Alexandria database"}, "values": {"mean_charges_e": {"Na": 0.87, "Y": 2.04, "Sn": 1.71, "S": -1.26}, "mean_basin_volumes_Å3": {"Na": 9.7, "Y": 14.3, "Sn": 14.8, "S": 33.4}}, "ground_state": {"method": "r²SCAN", "program": "our DFT code", "energy_above_hull_meV_per_atom": 46, "magnetic_order": "none"}, "run_times": {"this_property": ["Our DFT code, r²SCAN single point with Bader charges (11 atoms, 160 k-points): 48 s on 4 vCPUs (Intel Xeon)."]}}